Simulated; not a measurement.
{"formula": "CsAgAlF6", "space_group": "Pnma", "property": "lattice thermal conductivity", "of": {"temperature_K": 300}, "method": {"name": "harmonic phonons by finite displacements in r²SCAN", "program": "Our DFT code for the forces and phonopy 4.13 for the interpolation, with our own scripts for the force constants and sums", "known_error": "In our tests of r²SCAN, 11 of 136 crystals with a measured structure had an imaginary mode, and in 7 crystals whose lowest mode was at 20i to 73i cm⁻¹, VASP's lay within 9 cm⁻¹ of it."}, "notes": ["The remaining notes are on the crystal's structure and ground state.", "r²SCAN can choose the wrong magnetic order, or give one to a crystal that really has none."], "caution": "Some of these results are doubtful; see the notes after them.", "values": {"conductivity_W_per_m_K": null}, "structure": {"cell": {"a": 7.346, "b": 7.231, "c": 10.349}, "sites": [["Cs", "4c", 0.0271, 0.25, 0.3701], ["Ag", "4c", 0.2062, 0.25, 0.7453], ["Al", "4a", 0, 0, 0], ["F", "4c", 0.0457, 0.25, 0.0034], ["F", "4c", 0.4526, 0.25, 0.8384], ["F", "8d", 0.1237, 0.516, 0.8501], ["F", "8d", 0.2083, 0.5376, 0.0872]], "relaxed_in": "r²SCAN", "starting_structure": "a measured one from the Crystallography Open Database"}, "ground_state": {"method": "r²SCAN", "program": "our DFT code", "energy_above_hull_meV_per_atom": 0, "magnetic_order": "antiferromagnetic"}, "notes_on_the_results": {"notes": ["No conductivity was calculated, since the Boltzmann equation needs every phonon to be real.", "There are imaginary modes at 3 of the 8 wavevectors that were calculated. The lowest calculated mode is 43i cm⁻¹ at Γ. It has 77% of its kinetic energy on F and 20% on Al, and moves the atoms mostly along b. So the crystal would distort at 0 K, unless zero-point motion prevents it. Heat can make such a structure stable, which harmonic phonons can't show.", "The remaining notes are on the crystal's structure and ground state.", "Without a U, the gap in r²SCAN of a compound with moments on an open d shell can be several times too narrow."]}, "run_times": {"this_property": ["Our DFT code, r²SCAN single point, 140 runs (spin-polarised): from 68 s (36 atoms, 128 k-points) to 12 min (72 atoms, 64 k-points) on 16 vCPUs, summing to 13 h.", "Our DFT code, PBEsol+U single point, 2 runs (36 atoms, 24 k-points, spin-polarised): 64 to 87 s each on 4 vCPUs (Intel Xeon).", "Our DFT code, PBEsol+U single point (36 atoms, 72 k-points, spin-polarised): 70 s on 16 vCPUs (Intel Xeon).", "Our DFT code, PBEsol+U search for the lowest filling of the orbitals (36 atoms, 4 k-points, spin-polarised, light settings): 52 s on 4 vCPUs (Intel Xeon).", "Our DFT code, PBEsol+U relaxation (36 atoms, 24 k-points, spin-polarised, 5 steps): 30 s on 16 vCPUs (Intel Xeon).", "Our DFT code, PBEsol+U single point with band energies, 2 runs (36 atoms, 72 k-points, spin-polarised): 20 s (bands at 4 k-points) and 58 s (bands at 44 k-points) on 16 vCPUs.", "Our DFT code, PBEsol+U DFPT permittivity and Born charges with their ground state (36 atoms, 36 k-points, further k-points of its own for the field's response, spin-polarised): 2.6 min on 16 vCPUs (Intel Xeon).", "phonopy, phonon spectrum and thermal properties from given force constants (36 atoms): 8 s on 4 vCPUs (AMD EPYC).", "phonopy, phonon density of states from given force constants (36 atoms): 3 s on 4 vCPUs (AMD EPYC).", "Together these used 216 vCPU-hours."]}}